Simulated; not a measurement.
{"formula": "MnSO3", "space_group": "R-3", "property": "phonon spectrum", "method": {"name": "harmonic phonons by finite displacements in r²SCAN+U", "program": "The DFT code for the forces and phonopy 4.13 for the interpolation, with our own scripts for the force constants and sums", "known_error": "In our tests of r²SCAN on magnetic insulators, mostly with a U, the highest optical frequency at Γ, without any longitudinal shift, was typically 1% from the measured one and at worst 35% (17 crystals), and the entropy, which lacks the spins' part, up to 22% too low (4)."}, "notes": ["The force constants are from frozen waves at 4 distinct wavevectors, on a superlattice that is at least 15 Å across.", "The LO–TO splitting is from Born charges and ε∞ found by perturbation theory with PBEsol+U, on the crystal as relaxed in PBEsol+U, with a U of 3.9 eV on Mn, so the longitudinal modes and the highest frequency are less sure than the rest.", "The optical frequencies at Γ are without the shift of the longitudinal modes.", "The sums over the modes are given whether or not the crystal survives to each temperature, and leave out anharmonicity, thermal expansion and the spins' part.", "An instability between the calculated wavevectors could be missed, as could a weak one to a uniform strain.", "The Debye temperature is that of a Debye spectrum with the same mean frequency, and can lie far from the usual one, which rests on the sound waves.", "The dispersion's lines are in the reciprocal axes of the conventional cell, and run from Γ up to the wave that doubles the primitive cell. A point with * is interpolated, which is least sure for the lowest branches, and can make a real mode imaginary. At ζ = 0 the longitudinal modes have their shift for that direction.", "Wavevectors q are in the reciprocal axes of the conventional cell. After ≡ comes the shortest equivalent one.", "The remaining notes are on the crystal's structure and ground state.", "In our tests on oxides of divalent Mn or Ni, the gap in r²SCAN with a U was mostly too narrow, by up to 1.8 eV.", "r²SCAN+U can choose the wrong magnetic order, or give one to a crystal that really has none."], "structure": {"cell": {"a": 12.96, "c": 8.009}, "sites": [["Mn", "18f", 0.0458, 0.2704, 0.0895], ["S", "18f", 0.0148, 0.1707, 0.6951], ["O", "18f", 0.0136, 0.7335, 0.3664], ["O", "18f", 0.0343, 0.8548, 0.1243], ["O", "18f", 0.0897, 0.8488, 0.7211]], "relaxed_in": "r²SCAN+U (U = 1.7 eV on Mn)", "starting_structure": "a measured one from the Crystallography Open Database"}, "values": {"has_imaginary_modes": false, "highest_frequency_cm-1": 986, "optical_frequencies_at_gamma_cm-1": [84, 104, 104, 107, 107, 114, 118, 118, 121, 122, 130, 145, 145, 147, 147, 147, 156, 156, 160, 166, 166, 179, 179, 193, 204, 204, 204, 208, 217, 217, 220, 226, 226, 227, 233, 233, 242, 242, 242, 263, 263, 263, 269, 269, 272, 279, 293, 293, 296, 323, 323, 442, 449, 467, 467, 471, 471, 514, 521, 521, 528, 528, 529, 620, 620, 620, 623, 623, 627, 837, 846, 846, 852, 869, 869, 900, 910, 910, 924, 924, 931, 931, 931, 952, 952, 958, 979], "highest_longitudinal_frequency_at_gamma_cm-1": 986, "frequencies_at_zone_boundary_cm-1": {"q = (0, 1/2, 1) ≡ (1/2, 1/2, 0)": [45, 70, 81, 91, 101, 101, 104, 109, 111, 114, 117, 123, 128, 130, 132, 139, 143, 144, 148, 151, 161, 166, 174, 180, 181, 184, 186, 192, 194, 198, 205, 206, 214, 214, 216, 220, 225, 232, 235, 237, 241, 252, 261, 263, 267, 272, 276, 277, 291, 294, 304, 316, 328, 335, 445, 448, 468, 469, 472, 473, 515, 518, 519, 528, 529, 533, 618, 620, 623, 624, 626, 630, 847, 852, 854, 867, 870, 880, 880, 888, 922, 925, 933, 936, 938, 946, 950, 974, 977, 979], "q = (1/2, 0, 1/2)": [54, 76, 81, 88, 100, 103, 104, 110, 114, 117, 120, 122, 125, 128, 134, 139, 140, 142, 155, 155, 160, 164, 166, 174, 178, 186, 190, 192, 193, 194, 200, 205, 206, 217, 225, 228, 230, 231, 232, 238, 240, 245, 261, 267, 268, 273, 283, 284, 289, 295, 308, 308, 324, 330, 453, 453, 457, 458, 474, 476, 517, 517, 519, 527, 532, 534, 619, 620, 621, 623, 625, 630, 846, 851, 857, 864, 873, 875, 893, 893, 915, 916, 932, 935, 941, 943, 958, 968, 978, 979], "q = (0, 0, 3/2) ≡ (0, 1, 1/2)": [65, 65, 66, 91, 91, 95, 99, 100, 100, 103, 108, 108, 128, 128, 141, 154, 154, 158, 158, 160, 160, 160, 163, 173, 183, 186, 186, 196, 196, 208, 208, 212, 217, 217, 222, 222, 229, 233, 242, 246, 246, 247, 261, 261, 272, 273, 276, 276, 284, 284, 287, 287, 298, 356, 455, 455, 455, 455, 472, 480, 515, 525, 525, 527, 531, 531, 619, 619, 624, 624, 625, 630, 850, 850, 850, 858, 858, 867, 889, 917, 917, 930, 935, 935, 947, 952, 952, 966, 966, 971]}, "dispersion_cm-1": {"(ζ, 0, 0)": {"ζ = 0": [0, 0, 0, 84, 104, 104, 107, 111, 114, 118, 118, 121, 122, 130, 145, 145, 147, 147, 147, 156, 161, 161, 165, 165, 179, 193, 194, 203, 203, 204, 208, 217, 220, 220, 226, 226, 227, 233, 236, 242, 242, 242, 263, 263, 269, 269, 272, 279, 293, 293, 296, 312, 323, 323, 442, 449, 467, 470, 471, 471, 515, 521, 521, 528, 529, 531, 620, 620, 620, 623, 627, 628, 837, 846, 852, 869, 869, 900, 910, 910, 912, 924, 931, 931, 931, 940, 952, 958, 978, 979], "ζ = 3/4*": [58, 65, 78, 88, 97, 100, 106, 107, 113, 116, 117, 122, 127, 129, 133, 136, 140, 141, 154, 155, 162, 168, 172, 174, 180, 186, 188, 191, 198, 201, 205, 210, 211, 213, 216, 223, 224, 229, 235, 237, 244, 247, 257, 260, 272, 273, 275, 284, 290, 297, 302, 314, 321, 340, 445, 448, 468, 469, 470, 474, 514, 518, 520, 526, 531, 532, 618, 619, 623, 624, 626, 630, 848, 849, 858, 864, 869, 875, 883, 899, 910, 931, 933, 936, 939, 944, 952, 973, 976, 979], "ζ = 3/2": [45, 70, 81, 91, 101, 101, 104, 109, 111, 114, 117, 123, 128, 130, 132, 139, 143, 144, 148, 151, 161, 166, 174, 180, 181, 184, 186, 192, 194, 198, 205, 206, 214, 214, 216, 220, 225, 232, 235, 237, 241, 252, 261, 263, 267, 272, 276, 277, 291, 294, 304, 316, 328, 335, 445, 448, 468, 469, 472, 473, 515, 518, 519, 528, 529, 533, 618, 620, 623, 624, 626, 630, 847, 852, 854, 867, 870, 880, 880, 888, 922, 925, 933, 936, 938, 946, 950, 974, 977, 979]}, "(ζ, ζ, 0)": {"ζ = 0": [0, 0, 0, 84, 104, 104, 107, 111, 114, 118, 118, 121, 122, 130, 145, 145, 147, 147, 147, 156, 161, 161, 165, 165, 179, 193, 194, 203, 203, 204, 208, 217, 220, 220, 226, 226, 227, 233, 236, 242, 242, 242, 263, 263, 269, 269, 272, 279, 293, 293, 296, 312, 323, 323, 442, 449, 467, 470, 471, 471, 515, 521, 521, 528, 529, 531, 620, 620, 620, 623, 627, 628, 837, 846, 852, 869, 869, 900, 910, 910, 912, 924, 931, 931, 931, 940, 952, 958, 978, 979], "ζ = 1/3*": [37, 56, 81, 89, 91, 98, 109, 110, 112, 114, 120, 124, 128, 130, 134, 139, 140, 145, 150, 151, 160, 167, 171, 174, 183, 185, 187, 194, 198, 199, 205, 211, 215, 216, 218, 223, 225, 231, 235, 239, 243, 252, 260, 262, 266, 274, 274, 275, 293, 295, 304, 314, 326, 332, 444, 448, 468, 469, 472, 473, 515, 518, 519, 528, 530, 532, 618, 620, 622, 623, 627, 629, 844, 847, 858, 868, 870, 880, 887, 894, 920, 926, 931, 936, 941, 943, 949, 971, 976, 980], "ζ = 1/2": [45, 70, 81, 91, 101, 101, 104, 109, 111, 114, 117, 123, 128, 130, 132, 139, 143, 144, 148, 151, 161, 166, 174, 180, 181, 184, 186, 192, 194, 198, 205, 206, 214, 214, 216, 220, 225, 232, 235, 237, 241, 252, 261, 263, 267, 272, 276, 277, 291, 294, 304, 316, 328, 335, 445, 448, 468, 469, 472, 473, 515, 518, 519, 528, 529, 533, 618, 620, 623, 624, 626, 630, 847, 852, 854, 867, 870, 880, 880, 888, 922, 925, 933, 936, 938, 946, 950, 974, 977, 979]}, "(0, 0, ζ)": {"ζ = 0": [0, 0, 0, 84, 104, 104, 107, 107, 114, 118, 118, 121, 123, 134, 145, 145, 147, 147, 147, 156, 156, 164, 165, 165, 179, 179, 198, 203, 203, 207, 208, 217, 217, 226, 226, 227, 233, 233, 242, 242, 242, 247, 263, 263, 263, 269, 269, 279, 290, 293, 293, 312, 323, 323, 446, 449, 467, 467, 471, 471, 515, 521, 521, 528, 528, 532, 620, 620, 623, 623, 627, 627, 846, 846, 852, 869, 869, 892, 900, 910, 910, 924, 924, 931, 931, 947, 952, 952, 979, 986], "ζ = 3/4*": [75, 75, 91, 91, 94, 101, 101, 109, 112, 119, 119, 125, 126, 126, 127, 143, 143, 146, 153, 153, 159, 165, 170, 170, 182, 182, 186, 190, 190, 196, 206, 206, 211, 217, 218, 218, 226, 226, 235, 236, 237, 237, 256, 256, 280, 280, 284, 292, 292, 292, 309, 323, 323, 331, 449, 449, 461, 469, 474, 474, 516, 518, 518, 524, 534, 534, 618, 618, 623, 625, 625, 631, 852, 855, 855, 863, 874, 874, 891, 892, 892, 932, 932, 935, 935, 945, 965, 973, 973, 980], "ζ = 3/2": [65, 65, 66, 91, 91, 95, 99, 100, 100, 103, 108, 108, 128, 128, 141, 154, 154, 158, 158, 160, 160, 160, 163, 173, 183, 186, 186, 196, 196, 208, 208, 212, 217, 217, 222, 222, 229, 233, 242, 246, 246, 247, 261, 261, 272, 273, 276, 276, 284, 284, 287, 287, 298, 356, 455, 455, 455, 455, 472, 480, 515, 525, 525, 527, 531, 531, 619, 619, 624, 624, 625, 630, 850, 850, 850, 858, 858, 867, 889, 917, 917, 930, 935, 935, 947, 952, 952, 966, 966, 971]}}, "density_of_states": {"bin_width_cm-1": 50, "percent_of_modes": [1, 5, 14, 13, 14, 10, 4, 0, 1, 5, 7, 0, 7, 0, 0, 0, 2, 7, 7, 4]}, "mean_frequency_cm-1": 404, "mean_frequency_by_element_cm-1": {"Mn": 173, "S": 499, "O": 449}, "debye_temperature_of_the_mean_frequency_K": 775, "widest_gap_cm-1": 206, "branch_groups": [{"branches": 54, "range_cm-1": [0, 356], "kinetic_energy_percent": {"O": 51, "Mn": 33, "S": 16}}, {"branches": 6, "range_cm-1": [442, 480], "kinetic_energy_percent": {"O": 85, "S": 14}}, {"branches": 6, "range_cm-1": [514, 534], "kinetic_energy_percent": {"O": 89}}, {"branches": 6, "range_cm-1": [618, 631], "kinetic_energy_percent": {"O": 69, "S": 30}}, {"branches": 18, "range_cm-1": [837, 986], "kinetic_energy_percent": {"O": 65, "S": 34}}], "zero_point_energy_meV_per_atom": 75.1, "vibrational_free_energy_meV_per_atom": {"50 K": 75, "100 K": 73, "200 K": 63, "298 K": 46, "600 K": -40, "1000 K": -208}, "vibrational_entropy_J_per_K_mol_atoms": {"50 K": 1.3, "100 K": 5.3, "200 K": 13.4, "298 K": 19.9, "600 K": 34.2, "1000 K": 46.1}, "isochoric_heat_capacity_J_per_K_mol_atoms": {"50 K": 3.2, "100 K": 8.6, "200 K": 14.6, "298 K": 18.0, "600 K": 22.4, "1000 K": 23.9}, "isochoric_specific_heat_at_298_K_J_per_g_K": 0.667, "mean_on_site_force_constant_N_per_m": {"Mn": 119, "S": 677, "O": 269}, "rms_displacement_along_one_axis_at_298_K_Å": {"Mn": 0.096, "S": 0.087, "O": 0.107}, "rms_displacement_along_one_axis_at_0_K_Å": {"Mn": 0.047, "S": 0.045, "O": 0.062}, "rms_displacement_by_axis_at_298_K_Å": {"Mn": {"c": 0.093, "perpendicular to c": 0.098}, "S": {"c": 0.089, "perpendicular to c": 0.086}, "O": {"c": 0.106, "perpendicular to c": 0.107}}}, "ground_state": {"method": "r²SCAN+U", "program": "dft", "energy_above_hull_meV_per_atom": 89, "magnetic_order": "antiferromagnetic"}, "notes_on_the_results": {"notes": ["The zone's boundary is listed only where a wave doubles the cell. The softest mode there has 43% of its kinetic energy on Mn, 34% on O and 22% on S.", "The forces are those of its calculated antiferromagnetic order at 0 K."]}, "run_times": {"this_property": ["r²SCAN+U single point, 138 runs (spin-polarised): from 27 s (60 atoms, 16 k-points) to 1.9 min (120 atoms, 8 k-points) on 16 vCPUs (AMD EPYC), summing to 2.3 h.", "PBEsol+U single point, 2 runs (60 atoms, spin-polarised): 11 s (3×3×3 k-mesh) and 20 s (54 k-points) on 16 vCPUs (AMD EPYC).", "PBEsol+U relaxation (60 atoms, 3×3×3 k-mesh, spin-polarised, 6 steps): 28 s on 16 vCPUs (AMD EPYC).", "PBEsol+U single point with band energies, 2 runs (60 atoms, 54 k-points, spin-polarised): 63 s (bands at 41 k-points) and 1.9 min (bands at 70 k-points) on 16 vCPUs (AMD EPYC).", "PBEsol+U DFPT permittivity and Born charges with their ground state (60 atoms, 3×3×3 k-mesh, spin-polarised): 24 min on 16 vCPUs (AMD EPYC).", "phonopy, phonon spectrum and thermal properties from given force constants (30 atoms): 8 s on 4 vCPUs (AMD EPYC).", "phonopy, phonon density of states from given force constants (30 atoms): 4 s on 4 vCPUs (AMD EPYC).", "phonopy, phonon dispersion from given force constants (30 atoms): 2 s on 4 vCPUs (AMD EPYC).", "Together these used 44 vCPU-hours."]}}